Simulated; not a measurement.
{"series": "Mo in the voids of amorphous mononitrides", "what_changes": "the metal", "about": "These values are gathered from the members' own records, and the series may have further members that aren't given here. A pair of members is compared in the methods that have both. The methods disagree on it if two put it in opposite orders, each by more than any stated margin, and it's otherwise too close to tell if one is within that margin. Signs are counted likewise. A percentage is null where the mean size is within the margin. Agreement between methods doesn't show that they're right.", "quantities": [{"quantity": "the mean solution energy of an extra atom that was put into a void, against its element, in eV", "methods_and_checks": ["Plane-wave PAW DFT, on paths that a learned potential proposed, in cells of 100 to 120 atoms that learned potentials quenched. The other methods are single points on them, and PBEsol's and RPBE's are scaled to their own volumes. This missed its check. It rests on three loose measurements of Cu's activation energy, with a mark of 25% on average. The last probably includes the energy of solution, and our mean top over the element is 58% under it. We found no value that we could use for amorphous Ta–N, Ta–Si–N, Ti–Si–N, W–N or a carbide. In 32 scored cases in metallic glasses the same barrier was on average 53% off, and too low in all. So these single hops' barriers and rates shouldn't be taken for those of long-range diffusion. No solution energy was checked. Sites differ, so in nitrides and carbides a case's mean solution energy has a standard error of about 0.24 eV (34% of its typical size), and its mean barrier one of 0.23 eV (18%). In other hosts those are 0.16 eV (26%) and 0.18 eV (16%)."], "members": [{"member": "amorphous TiN", "note": "Its record has doubts on 2 of 4 places.", "PBEsol": 0.59, "RPBE": 1.13}, {"member": "amorphous VN"}, {"member": "amorphous NbN", "note": "In 1 of 6 places it took a host atom's site. Its record has doubts on 2 of 6 places.", "PBEsol": 0.46, "RPBE": 0.98}, {"member": "amorphous MoN"}, {"member": "amorphous TaN", "note": "Its record has doubts on 2 of 6 places.", "r²SCAN": 0.95, "PBEsol": 0.51, "RPBE": 0.99}, {"member": "amorphous WN", "note": "Its record has doubts on 2 of 6 places.", "r²SCAN": 0.0, "PBEsol": -0.42, "RPBE": 0.22}]}, {"quantity": "the mean barrier of the lowest single hop that was found from where it came to rest, in eV", "methods_and_checks": ["Plane-wave PAW DFT, on paths that a learned potential proposed, in cells of 100 to 120 atoms that learned potentials quenched. The other methods are single points on them, and PBEsol's and RPBE's are scaled to their own volumes. This missed its check. It rests on three loose measurements of Cu's activation energy, with a mark of 25% on average. The last probably includes the energy of solution, and our mean top over the element is 58% under it. We found no value that we could use for amorphous Ta–N, Ta–Si–N, Ti–Si–N, W–N or a carbide. In 32 scored cases in metallic glasses the same barrier was on average 53% off, and too low in all. So these single hops' barriers and rates shouldn't be taken for those of long-range diffusion. No solution energy was checked. Sites differ, so in nitrides and carbides a case's mean solution energy has a standard error of about 0.24 eV (34% of its typical size), and its mean barrier one of 0.23 eV (18%). In other hosts those are 0.16 eV (26%) and 0.18 eV (16%)."], "members": [{"member": "amorphous TiN", "note": "Its record has doubts on 2 of 4 places.", "r²SCAN": 2.09, "PBEsol": 2.1, "RPBE": 1.91}, {"member": "amorphous VN"}, {"member": "amorphous NbN", "note": "In 1 of 6 places it took a host atom's site. Its record has doubts on 2 of 6 places.", "r²SCAN": 1.74, "PBEsol": 1.84, "RPBE": 1.59}, {"member": "amorphous MoN", "note": "In 1 of 6 places it took a host atom's site. Its record has doubts on 2 of 6 places.", "r²SCAN": 1.18, "PBEsol": 1.22, "RPBE": 1.09}, {"member": "amorphous TaN", "note": "Its record has doubts on 2 of 6 places.", "r²SCAN": 1.87, "PBEsol": 1.92, "RPBE": 1.72}, {"member": "amorphous WN", "note": "Its record has doubts on 2 of 6 places.", "r²SCAN": 1.42, "PBEsol": 1.33, "RPBE": 1.34}]}, {"quantity": "the mean energy at that hop's top, against the guest's element, in eV", "methods_and_checks": ["Plane-wave PAW DFT, on paths that a learned potential proposed, in cells of 100 to 120 atoms that learned potentials quenched. The other methods are single points on them, and PBEsol's and RPBE's are scaled to their own volumes. This missed its check. It rests on three loose measurements of Cu's activation energy, with a mark of 25% on average. The last probably includes the energy of solution, and our mean top over the element is 58% under it. We found no value that we could use for amorphous Ta–N, Ta–Si–N, Ti–Si–N, W–N or a carbide. In 32 scored cases in metallic glasses the same barrier was on average 53% off, and too low in all. So these single hops' barriers and rates shouldn't be taken for those of long-range diffusion. No solution energy was checked. Sites differ, so in nitrides and carbides a case's mean solution energy has a standard error of about 0.24 eV (34% of its typical size), and its mean barrier one of 0.23 eV (18%). In other hosts those are 0.16 eV (26%) and 0.18 eV (16%)."], "members": [{"member": "amorphous TiN", "note": "Its record has doubts on 2 of 4 places.", "r²SCAN": 3.2, "PBEsol": 2.69, "RPBE": 3.05}, {"member": "amorphous VN"}, {"member": "amorphous NbN", "note": "In 1 of 6 places it took a host atom's site. Its record has doubts on 2 of 6 places.", "r²SCAN": 2.62, "PBEsol": 2.3, "RPBE": 2.57}, {"member": "amorphous MoN"}, {"member": "amorphous TaN", "note": "Its record has doubts on 2 of 6 places.", "r²SCAN": 2.82, "PBEsol": 2.43, "RPBE": 2.71}, {"member": "amorphous WN", "note": "Its record has doubts on 2 of 6 places.", "r²SCAN": 1.42, "PBEsol": 0.91, "RPBE": 1.57}]}]}